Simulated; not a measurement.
{"formula": "RbNaPtS2", "space_group": "Cmc2_1", "property": "Bader charges", "method": {"name": "r²SCAN, with Bader's analysis of the density", "program": "our DFT code", "known_error": "In our tests on over 100 crystals, our DFT code's and VASP's mean charges of an element differed by 0.01 e in the median, and by about 0.3 e at most, in perchlorates, where our DFT code's match a calculation with all the electrons."}, "notes": ["A Bader charge is not an oxidation state: in a salt it's usually smaller, and in an alloy it also counts how the atoms share the space.", "Our own script averages the atoms' charges, and gives any maximum of the density on a bond between two like atoms of a non-metal or metalloid to those atoms.", "The values leave out spin–orbit coupling.", "The remaining notes are on the crystal's structure and ground state.", "The gap in r²SCAN is typically 20 to 30% too narrow, by our tests."], "values": {"mean_charges_e": {"Rb": 0.78, "Na": 0.86, "Pt": 0.04, "S": -0.84}, "mean_basin_volumes_Å3": {"Rb": 24.9, "Na": 10.9, "Pt": 25.0, "S": 29.5}}, "structure": {"cell": {"a": 3.626, "b": 11.325, "c": 11.67}, "sites": [["Rb", "4a", 0, 0.1684, 0], ["Na", "4a", 0, 0.4308, 0.2148], ["Pt", "4a", 0, 0.137, 0.3271], ["S", "4a", 0, 0.2761, 0.7262], ["S", "4a", 0, 0.4467, 0.9296]], "relaxed_in": "r²SCAN", "starting_structure": "a calculated one, made by putting other elements into a structure from the Materials Project or the Crystallography Open Database and relaxing it with the learned potential PET-OMat"}, "ground_state": {"method": "r²SCAN", "program": "our DFT code", "energy_above_hull_meV_per_atom": 32, "magnetic_order": "none"}, "run_times": {"this_property": ["Our DFT code, r²SCAN single point with Bader charges (10 atoms, 180 k-points): 33 s on 4 vCPUs (Intel Xeon)."]}}